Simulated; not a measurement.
{"formula": "Y4RhIn3", "space_group": "P4/mmm", "property": "orbital make-up of the electronic states", "method": {"name": "r²SCAN, with Löwdin's projections of the states", "program": "our DFT code", "known_error": "In our tests on 61 crystals, our DFT code and VASP agreed within 0.05 eV on a centre and 1 point on a share nine times in ten, but another choice of orbitals often changes a share by 10 to 60% of itself, and typically moves a centre by 0.1 eV, or by 0.3 for an early metal's d and 0.7 for a metal's p."}, "notes": ["Our DFT code projects the states on free atoms' orbitals, made orthogonal by Löwdin's method, and our own script averages over energy, so counts and shares are approximate.", "A shell's centre is the mean energy of the middle 80% of its filled states, over all its element's atoms, and its marks are the means around their 10% and 90% points. Its count includes its share of the bonds, so a formally empty shell has one too.", "Energies are from the Fermi level, and states are counted down to −12 eV, or −17 for Y 4d, In 5s and In 5p. A shell may have gaps between its marks, so its centre is a mean and needn't be a level. Weight in a distant band can pull a mark far out, and the centre too.", "Densities of states are of both spins, and are converged to about 5%, except beside narrow peaks and in dips. Those at the Fermi level are averaged over about 0.1 eV, so beside a steep edge they take in its tail.", "The rest of the states lies in shells that aren't named, such as most elements' outer s, or in no orbital, as between the atoms. Most metals' empty p shells aren't projected on, so their neighbours' counts and shares take in part of that weight.", "The d shell of Y is wide enough to take in part of the neighbours' states, so its weight in the filled states and at the Fermi level can be too high.", "These states are calculated without spin–orbit coupling, which would split In 5p."], "caution": "The crystal's structure or ground state is in some doubt; see the notes after the results.", "structure": {"cell": {"a": 3.462, "c": 16.586}, "sites": [["Y", "2g", 0, 0, 0.101], ["Y", "2g", 0, 0, 0.3678], ["Rh", "1c", 0.5, 0.5, 0], ["In", "1d", 0.5, 0.5, 0.5], ["In", "2h", 0.5, 0.5, 0.237]], "relaxed_in": "r²SCAN", "starting_structure": "a calculated one from the Alexandria database"}, "values": {"filled_shells": {"Y 4d": {"electrons_per_atom": 2.1, "centre_eV": -2.09, "lower_mark_eV": -5.1, "upper_mark_eV": -0.4}, "Rh 4d": {"electrons_per_atom": 8.4, "centre_eV": -2.51, "lower_mark_eV": -3.3, "upper_mark_eV": -1.4}, "In 5s": {"electrons_per_atom": 1.2, "centre_eV": -5.82, "lower_mark_eV": -7.5, "upper_mark_eV": -2.9}, "In 5p": {"electrons_per_atom": 2.3, "centre_eV": -2.2, "lower_mark_eV": -5.5, "upper_mark_eV": -0.7}}, "states_at_the_fermi_level_per_eV_per_atom": 0.49, "mean_states_per_eV_per_atom_in_ranges_from_the_fermi_level": {"−1.5 to 0 eV": 0.6, "−0.3 to 0 eV": 0.37, "0 to 0.3 eV": 0.69, "0 to 1.5 eV": 0.73}, "shares_at_the_fermi_level_percent": {"Y 4d": 51, "In 5p": 20, "Rh 4d": 18, "In 5s": 3, "the rest": 8}, "states_at_the_fermi_level_per_eV_per_atom_of_its_element": {"Y 4d": 0.51, "Rh 4d": 0.7, "In 5s": 0.039, "In 5p": 0.26}}, "ground_state": {"method": "r²SCAN", "program": "our DFT code", "energy_above_hull_meV_per_atom": 50, "magnetic_order": "antiferromagnetic", "kind_of_order_is_decided_in_this_method": false}, "notes_on_the_results": {"notes": ["Within 1.5 eV of the Fermi level the density of states, per eV and atom and averaged over about 0.1 eV, is highest (0.93) at +1.00 eV. Within 1.5 eV of the Fermi level it is lowest (0.35) at −0.20 eV.", "The remaining notes are on the crystal's structure and ground state.", "The magnetic order is undecided, since the lowest states are too close to rank with confidence. DFT often gives a metal weak moments that the real one lacks, so this one's may not be real."]}, "run_times": {"this_property": ["Our DFT code, r²SCAN single point with density of states (8 atoms, 300 k-points, 1,444-point k-mesh for the density of states, spin-polarised): 65 s on 16 vCPUs (AMD EPYC)."]}}